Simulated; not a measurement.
{"material": "Hf0.5Zr0.5O2 with Y on 12.5% of the cation sites and compensating vacancies on 3.12% of the O sites, as a (111) film at +2% biaxial strain", "series": ["Hf0.5Zr0.5O2 with 2n Y on cation sites and n anion vacancies, in a cell of 32 formula units, as a (111) film at +2% strain: the number n changes", "Hf0.5Zr0.5O2 with 4 X on cation sites and 2 anion vacancies, in a cell of 32 formula units, as a (111) film at +2% strain: the element X changes", "Hf0.5Zr0.5O2 with 4 Y on cation sites and 2 anion vacancies, in a cell of 32 formula units, as a (111) film: the strain changes", "Fluorite oxides with 4 Y on cation sites and 2 anion vacancies, in a cell of 32 formula units, as a (111) film at +2% strain: the host changes"], "method": "Plane-wave PAW DFT in our DFT code, with static nuclei, in a neutral periodic cell of 32 formula units, Hf14Zr14Y4O62. Structures were searched with the learned potential PET-MAD, which also proposed the steps, and relaxed on r²SCAN+rVV10's forces at the k-point (¼, ¼, ¼). Values in r²SCAN, PBEsol and LDA are each relaxed again in that functional, on its own lattice, and HSE06's are single points on the r²SCAN+rVV10 structures. Energies, gaps and charges are taken on four k-points that include Γ, after a search for lower electronic states, which also tries spin in the main method, and in the others if the gap is narrow. A gap is between the last filled and the first empty level there, a defect's included. The smooth cutoff is centred at 570 eV, or 510 eV in HSE06. The film is a bulk cell with no surfaces, whose plane is held at this strain from the same composition's stress-free polar phase (positive is tensile). It can stretch and shear out of that plane. The polar phase's long axis is a, its polar and spacer layers alternate along b, and its polar axis is c. Space groups are those of the pure oxides. The starting state was tested for a plateau by relaxing its atoms further, towards 0.001 eV/Å, and then its cell if they moved, and any fall of over 0.5 meV per formula unit was kept. The reversed states and any minimum on a route weren't tested so. The cations are in one fixed quasi-random arrangement. Coordinations are Hoppe's effective ones, with their weighted bond lengths. The dopants' and vacancies' sites aren't searched again in the reversed state, so it can differ in energy. Uniform reversal is a climbing elastic band on which the rows of anions along c are held in step, as is the ions' net shift along a and b. The atoms are otherwise free. A barrier is its top over the starting state. That top wasn't tested for a second unstable direction, so a lower way may lie beside it. The polarisation is half the charge that a reversal moves along c, by Berry phases. Those phases, and the images' and the reversed state's energies, are at (¼, ¼, ¼). The steepest slope is the field along c at which the band's own path would run downhill throughout. Nothing is relaxed in a field, so it only estimates the intrinsic coercive field. Real films switch by nuclei and moving walls, at lower fields. The free path holds no atoms, and its barrier depends on the cell's size. It was searched with PET-MAD, on which its way between the saddles rests. The other methods have only the saddle that is highest in the main one.", "known_errors": ["The checks against measurements give mean differences, for r²SCAN+rVV10 unless another method is named. Our marks were set beforehand. A value's is in brackets, and changes between compositions or stresses have to be within 50% of their size, with 80% going the right way.", "The polarisation by the tetragonal route, against spontaneous ones inferred from Y-doped HfO2 films: 12% off on 3 values (mark 20%). This met our marks.", "That polarisation, against √3 times the remanent one of (111) HfO2 films with Ce, Y or Zr: 2.1 times as large on 5 values (mark 20%); the changes are 46% off; 2 of 2 go the right way. This missed our marks. A remanent value counts only the part of a film that is polar and switches.", "The steepest slope of a uniform reversal's energy against its polarisation, on the route where it's least, against the coercive fields along c of (111) HfO2 films with Ce, Y or Zr: 7.7 times as large on 5 values (mark 50%). This missed our marks. Films switch by nuclei and moving walls.", "Barriers have no measured values. Other dopants weren't checked, nor the effects of vacancies or strain.", "VASP's r²SCAN+rVV10 differs by 4% on 22 barriers (of 74 meV per formula unit on average).", "In undoped crystals, on 24 barriers (of 106 meV per formula unit on average), the differences from the RPA are 5% for r²SCAN+rVV10, 7% for r²SCAN, 5% for PBEsol, 9% for LDA and 12% for HSE06.", "The free path is searched twice, the second time harder, and the lower sound one is kept. ", "Our DFT code warns that the Berry phases' mesh is coarse, but 2×2×4 k-points changed 15 polarisations by 0.3% at most.", "Another quasi-random arrangement of the dopants changed 48 uniform barriers by 11% on average, and 37 meV per formula unit at most."], "doubts": ["Some of these results are doubtful; see the notes after them."], "starting_state": {"r²SCAN+rVV10": {"a_b_c_A": [5.278, 5.124, 5.151], "angles_deg": [91.5, 91.8, 91.5], "volume_per_cation_site_A3": 34.79, "by_element": {"Y": {"coordination": 6.6, "bond_A": 2.296, "bader_charge_e": 2.25}, "Hf": {"coordination": 6.5, "bond_A": 2.133, "bader_charge_e": 2.73}, "Zr": {"coordination": 6.4, "bond_A": 2.147, "bader_charge_e": 2.68}, "O": {"coordination": 3.3, "bond_A": 2.155, "bader_charge_e": -1.37}}, "mean_anion_shifts_from_fluorite_A": {"tetragonal_along_a": 0.304, "polar_along_c": 0.209, "antipolar_along_c": 0.203}, "mean_stress_in_the_plane_GPa": 5.3}, "gap_eV": {"r²SCAN+rVV10": 4.14, "HSE06": 5.27}}, "uniform_reversal": {"by the tetragonal structure": {"motion": "The threefold oxygens go back through their fluorite sites, and the same layers end polar.", "no_band_to_a_reversed_state": "In r²SCAN+rVV10 the reversed state relaxed to a structure nearer to the tetragonal phase. It ended 0.30 Å rms from the pure tetragonal phase, with 2 atoms over 0.7 Å from its sites, and 15% of the way to the polar phase.", "r²SCAN+rVV10": {"tetragonal_minimum": "a distorted one, in which only 52% of the Hf and Zr that could have eight bonds keep them", "anions'_mean_travel_against_the_cations_A": 0.153, "effective_charge_of_an_anion_over_that_travel_e": -1.97, "images": {"charge_switched_uC_per_cm2": [0.0, 4.3, 8.3, 11.4, 17.1, 22.3, 26.9], "energy_meV_per_formula_unit": [0.0, 2.8, 6.4, 7.4, 2.2, -7.2, -11.9], "largest_force_left_eV_per_A": 0.03}}, "top": {"r²SCAN+rVV10": {"a_b_c_A": [5.253, 5.128, 5.15], "angles_deg": [91.5, 92.1, 91.8], "volume_per_cation_site_A3": 34.63, "by_element": {"Y": {"coordination": 6.7, "bond_A": 2.296, "bader_charge_e": 2.25}, "Hf": {"coordination": 6.3, "bond_A": 2.123, "bader_charge_e": 2.72}, "Zr": {"coordination": 6.3, "bond_A": 2.146, "bader_charge_e": 2.69}, "O": {"coordination": 3.3, "bond_A": 2.149, "bader_charge_e": -1.37}}, "mean_anion_shifts_from_fluorite_A": {"tetragonal_along_a": 0.279, "polar_along_c": 0.138, "antipolar_along_c": 0.12}, "mean_stress_in_the_plane_GPa": 4.0}, "gap_eV": {"r²SCAN+rVV10": 4.31, "HSE06": 5.45}}}, "with the layers changing roles": {"motion": "The spacer layers turn polar as the polar ones turn into spacers. Halfway is the Pbcn structure, or the tetragonal one where the antipolar shift vanishes.", "no_band_to_a_reversed_state": "In r²SCAN+rVV10 the reversed state relaxed to a structure nearer to the tetragonal phase. It ended 0.26 Å rms from the pure tetragonal phase, with 0 atoms over 0.7 Å from its sites, and 25% of the way to the polar phase."}, "across the cation planes": {"motion": "The threefold oxygens go on through a plane of cations, by the Pbcm structure. That moves charge the opposite way to the other two routes.", "barrier_meV_per_formula_unit": {"r²SCAN+rVV10": 186.0, "r²SCAN": 193.0, "PBEsol": 180.7, "HSE06": 207.6}, "polarisation_uC_per_cm2": {"r²SCAN+rVV10": 73.8, "r²SCAN": 74.8, "PBEsol": 73.9}, "steepest_slope_as_a_field_there_and_back_MV_per_cm": {"r²SCAN+rVV10": [22.9, 24.3], "r²SCAN": [22.4, 24.3], "PBEsol": [22.4, 23.1]}, "reversed_state's_energy_meV_per_formula_unit": {"r²SCAN+rVV10": 19.0, "r²SCAN": 18.3, "PBEsol": 16.3}, "r²SCAN+rVV10": {"polarisation_normal_to_the_film_uC_per_cm2": 41.7, "anions'_mean_travel_against_the_cations_A": 0.825, "effective_charge_of_an_anion_over_that_travel_e": -2.01, "images": {"charge_switched_uC_per_cm2": [0.0, 6.3, 13.6, 23.2, 36.8, 54.7, 75.9, 94.0, 111.1, 124.5, 133.9, 141.0, 147.7], "energy_meV_per_formula_unit": [0.0, 4.5, 27.4, 73.6, 120.6, 167.6, 185.9, 171.9, 136.8, 103.5, 59.5, 27.2, 19.0], "largest_force_left_eV_per_A": 0.08}}, "top": {"r²SCAN+rVV10": {"a_b_c_A": [5.329, 5.079, 5.104], "angles_deg": [92.6, 91.7, 91.5], "volume_per_cation_site_A3": 34.47, "by_element": {"Y": {"coordination": 6.5, "bond_A": 2.304, "bader_charge_e": 2.25}, "Hf": {"coordination": 6.0, "bond_A": 2.115, "bader_charge_e": 2.7}, "Zr": {"coordination": 6.1, "bond_A": 2.141, "bader_charge_e": 2.67}, "O": {"coordination": 3.1, "bond_A": 2.133, "bader_charge_e": -1.36}}, "mean_anion_shifts_from_fluorite_A": {"tetragonal_along_a": 0.314, "polar_along_c": 0.629, "antipolar_along_c": 0.629}, "mean_stress_in_the_plane_GPa": 6.1}, "gap_eV": {"r²SCAN+rVV10": 3.7, "HSE06": 4.8}}}}, "lowest_free_path_found": {"search": "PET-MAD relaxed 2 paths, towards 1 reversed state. The one that was kept, by its r²SCAN+rVV10 top, began as the route across the cation planes, taken by single rows of oxygen. It has 11 high summits in PET-MAD, of which r²SCAN+rVV10 refined 1.", "barrier_meV_per_formula_unit": {"r²SCAN+rVV10": 48.2, "r²SCAN": 46.8, "PBEsol": 43.3, "HSE06": 47.5}, "PET-MAD": {"deepest_well_on_the_way_under_both_polar_states_meV_per_formula_unit": 5}, "r²SCAN+rVV10": {"barrier_eV_per_cell": 1.54, "barrier_over_the_lowest_uniform_one": 0.26, "rows_of_oxygen_at_the_top": {"under a fifth of the way": 0, "on their way": 1, "over four fifths of the way": 7}}, "top": {"r²SCAN+rVV10": {"a_b_c_A": [5.307, 5.114, 5.138], "angles_deg": [91.8, 91.6, 91.3], "volume_per_cation_site_A3": 34.82, "by_element": {"Y": {"coordination": 6.3, "bond_A": 2.259, "bader_charge_e": 2.24}, "Hf": {"coordination": 6.4, "bond_A": 2.127, "bader_charge_e": 2.72}, "Zr": {"coordination": 6.5, "bond_A": 2.152, "bader_charge_e": 2.68}, "O": {"coordination": 3.3, "bond_A": 2.149, "bader_charge_e": -1.36}}, "mean_anion_shifts_from_fluorite_A": {"tetragonal_along_a": 0.212, "polar_along_c": 0.973, "antipolar_along_c": 0.982}, "mean_stress_in_the_plane_GPa": 4.4}, "gap_eV": {"r²SCAN+rVV10": 3.87, "HSE06": 4.99}}}, "changes": {"from": "Hf0.5Zr0.5O2 with Y on 12.5% of the cation sites and compensating vacancies on 3.12% of the O sites, as a (111) film at 0% biaxial strain", "the barrier to uniform reversal across the cation planes, in meV per formula unit": {"r²SCAN+rVV10": 14.9, "r²SCAN": 14.4, "PBEsol": 13.2, "HSE06": 13.0, "methods_agree_on_the_sign": "yes among these, but the polar phase isn't kept in LDA", "note": "The other case's record lists a doubt on this."}, "the barrier on the lowest free path found, in meV per formula unit": {"r²SCAN+rVV10": -14.5, "r²SCAN": -18.6, "PBEsol": -18.0, "HSE06": -24.0, "methods_agree_on_the_sign": "yes among these, but the polar phase isn't kept in LDA"}, "the polarisation that reverses across the cation planes, in μC/cm²": {"r²SCAN+rVV10": 3.1, "r²SCAN": 3.8, "PBEsol": 3.3, "methods_agree_on_the_sign": "yes among these, but the polar phase isn't kept in LDA", "note": "The other case's record lists a doubt on this."}}, "r²SCAN+rVV10_structure_at_the_top_across_the_cation_planes": {"cell_A": [[10.652, -0.207, -0.251], [-0.068, 10.154, -0.251], [-0.068, -0.207, 10.206]], "fractional_positions": {"Y": "0.0061 0.0071 0.9712; 0.2504 0.5054 0.2217; 0.5129 0.5140 0.4645; 0.4925 0.7387 0.7379", "Hf": "0.0178 0.0108 0.4706; 0.9809 0.2365 0.7232; 0.0142 0.5112 0.4748; 0.9875 0.7309 0.2170; 0.2604 0.2421 0.4881; 0.2462 0.7285 0.4792; 0.4836 0.2418 0.2299; 0.4941 0.2311 0.7223; 0.5063 0.5110 0.9777; 0.4891 0.7419 0.2113; 0.7340 0.0082 0.6927; 0.7596 0.2214 0.9681; 0.7743 0.2530 0.4734; 0.7654 0.7294 0.9831", "Zr": "0.9845 0.2379 0.2385; 0.0133 0.5115 0.9610; 0.9804 0.7381 0.7327; 0.2352 0.0078 0.2127; 0.2346 0.0096 0.7213; 0.2524 0.2343 0.9768; 0.2327 0.5064 0.7159; 0.2647 0.7494 0.9770; 0.5096 0.0144 0.9800; 0.5274 0.0225 0.4625; 0.7378 0.0029 0.2216; 0.7390 0.5117 0.2373; 0.7308 0.5065 0.7037; 0.7687 0.7421 0.4786", "O": "0.1280 0.1616 0.1052; 0.1327 0.1455 0.3533; 0.1205 0.1461 0.5989; 0.1223 0.1473 0.8415; 0.0664 0.4112 0.2323; 0.1897 0.4283 0.4972; 0.0538 0.4200 0.7208; 0.1812 0.4110 0.9505; 0.1226 0.6440 0.0969; 0.1210 0.6464 0.3507; 0.1188 0.6502 0.6027; 0.1266 0.6493 0.8474; 0.0599 0.9158 0.2227; 0.2110 0.9186 0.4866; 0.0632 0.9168 0.7173; 0.2000 0.9309 0.9878; 0.3759 0.1035 0.1000; 0.3774 0.1016 0.3461; 0.3834 0.1138 0.5912; 0.3784 0.1225 0.8529; 0.3792 0.3489 0.3728; 0.3176 0.3269 0.7000; 0.3941 0.3532 0.0803; 0.3778 0.6107 0.0939; 0.3827 0.6506 0.3522; 0.3637 0.6222 0.5976; 0.3746 0.5824 0.8497; 0.3140 0.8349 0.2061; 0.3123 0.8438 0.7702; 0.4548 0.8245 0.9927; 0.6207 0.1436 0.0999; 0.6298 0.1580 0.3487; 0.6277 0.1617 0.5892; 0.6211 0.1139 0.8372; 0.5720 0.4197 0.2523; 0.7064 0.4312 0.4866; 0.5523 0.4123 0.6888; 0.6350 0.3688 0.9543; 0.6244 0.6308 0.0981; 0.6332 0.6628 0.3428; 0.6353 0.6551 0.5972; 0.6317 0.6250 0.8554; 0.5564 0.9247 0.2578; 0.7056 0.9297 0.4676; 0.5478 0.9241 0.6432; 0.6863 0.9108 0.0022; 0.8660 0.1123 0.1037; 0.8802 0.0920 0.3504; 0.8798 0.0973 0.5936; 0.8611 0.1028 0.8386; 0.8132 0.3312 0.2611; 0.9558 0.3214 0.4772; 0.8076 0.3233 0.7008; 0.9198 0.3339 0.9667; 0.8705 0.5878 0.0984; 0.8819 0.6069 0.3517; 0.8805 0.6024 0.5984; 0.8696 0.5927 0.8443; 0.8130 0.8222 0.2160; 0.9476 0.8306 0.4859; 0.8031 0.8328 0.7291; 0.9427 0.8041 0.9752"}}, "notes_on_the_results": {"doubts": ["The cell that is listed as the polar phase is strongly distorted, and lies 28% of the way to the tetragonal phase. The other energies count from it.", "In LDA, the polar phase relaxed to a structure nearer to the tetragonal phase. It ended 0.26 Å rms from the pure tetragonal phase, with 1 atom over 0.7 Å from its sites, and 17% of the way to the antipolar phase."]}, "run_times": ["tighter r²SCAN+rVV10 relaxations of the phases in our DFT code, 6 runs (94 atoms): 55 to 109 s each on 8 vCPUs (AMD EPYC, AMD EPYC 9755).", "one route's r²SCAN+rVV10 relaxations and elastic bands in our DFT code, with starts and steps from PET-MAD, 3 runs (94 atoms): 300 to 1,349 s each on 8 vCPUs (AMD EPYC 9755).", "a search for paths with PET-MAD, and its r²SCAN+rVV10 saddles in our DFT code, 2 runs (94 atoms): 817 to 936 s each on 16 vCPUs (AMD EPYC 9755, Intel Xeon 6975P-C).", "r²SCAN+rVV10 single points in our DFT code, with a search for lower electronic states and Bader charges (94 atoms): 1,937 s on 8 vCPUs (AMD EPYC 9755).", "the phases, bands and saddle relaxed again in r²SCAN, in our DFT code, with steps from PET-MAD (94 atoms): 1,663 s on 8 vCPUs (AMD EPYC 9755).", "tighter r²SCAN relaxations of the phases in our DFT code (94 atoms): 414 s on 8 vCPUs (AMD EPYC 9755).", "r²SCAN single points in our DFT code, with a search for lower electronic states (94 atoms): 685 s on 8 vCPUs (AMD EPYC 9755).", "the phases, bands and saddle relaxed again in PBEsol, in our DFT code, with steps from PET-MAD (94 atoms): 778 s on 8 vCPUs (AMD EPYC 9755).", "tighter PBEsol relaxations of the phases in our DFT code (94 atoms): 415 s on 8 vCPUs (AMD EPYC 9755).", "PBEsol single points in our DFT code, with a search for lower electronic states (94 atoms): 160 s on 8 vCPUs (AMD EPYC 9755).", "the phases, bands and saddle relaxed again in LDA, in our DFT code, with steps from PET-MAD (94 atoms): 464 s on 8 vCPUs (AMD EPYC 9755).", "tighter LDA relaxations of the phases in our DFT code (94 atoms): 109 s on 8 vCPUs (AMD EPYC 9755).", "LDA single points in our DFT code, with a search for lower electronic states (94 atoms): 68 s on 8 vCPUs (AMD EPYC 9755).", "HSE06 single points in our DFT code, with a search for lower electronic states (94 atoms): 68 s on one H100.", "r²SCAN+rVV10 single points in our DFT code, with a search for lower electronic states and Berry phases (94 atoms): 1,439 s on 8 vCPUs (AMD EPYC 9755).", "r²SCAN single points in our DFT code, with a search for lower electronic states and Berry phases (94 atoms): 705 s on 8 vCPUs (AMD EPYC 9755).", "PBEsol single points in our DFT code, with a search for lower electronic states and Berry phases (94 atoms): 179 s on 8 vCPUs (AMD EPYC 9755)."]}